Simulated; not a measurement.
{"formula": "Bi6ScNb3O18", "space_group": "P1", "property": "relaxed structure and formation energy", "method": {"name": "r²SCAN", "program": "dft", "known_error": "On oxides and halides in our tests, it missed measured formation enthalpies by 0.07 eV per atom and volumes by 1% on average. Its competing phases and elements may have used one too. Put on one zero, their energies agreed within 0.13 meV per atom in nine of ten, but about one magnetic run in fifty ended in another state."}, "notes": ["A learned potential took the relaxation's first steps, and DFT finished it. No distortion of lower symmetry was looked for, except any that an order of spins or orbitals brings, so the crystal may be unstable against one.", "The values with spin–orbit coupling rest on a further run, with no atom moved. All the others leave it out. In our tests on four compounds of Pb, formation energies lay 0.12 eV per atom below measured enthalpies on average without the coupling, and 0.03 below with it.", "The hull is built from a list of measured and predicted phases of these elements, in the same method. Most of those were relaxed by a learned potential and then loosely by DFT, which in a few left the potential's cell as it was.", "In our tests the cohesive energies of 22 transition metals missed by 0.4 eV per atom on average, and a compound carries its elements' errors in proportion.", "Without spin–orbit coupling, which lowers free atoms of Tl, Pb, Bi and Po, the cohesive energy is too high.", "A label such as Bi1 counts that element's sites, in the structure's order.", "The formation energy is relative to rhombohedral Bi, hcp Sc (ferromagnetic in r²SCAN, unlike the real metal; the moments lower that metal by about 40 meV per Sc atom), bcc Nb and O₂ molecules.", "Our list of phases has no other structure of this formula, so none was compared."], "structure": {"cell": {"a": 5.476, "b": 5.544, "c": 13.185, "alpha": 90.17, "beta": 101.79, "gamma": 90.32}, "sites": [["Bi", "1a", 0, 0, 0], ["Bi", "1a", 0.0317, 0.5111, 0.1928], ["Bi", "1a", 0.2593, 0.5137, 0.608], ["Bi", "1a", 0.436, 0.4673, 0.9967], ["Bi", "1a", 0.5877, 0.9864, 0.1987], ["Bi", "1a", 0.7403, 0.013, 0.6084], ["Sc", "1a", 0.3303, 0.0721, 0.7713], ["Nb", "1a", 0.1632, 0.0605, 0.4245], ["Nb", "1a", 0.6621, 0.5616, 0.4254], ["Nb", "1a", 0.8391, 0.5747, 0.7738], ["O", "1a", 0.0181, 0.0687, 0.2858], ["O", "1a", 0.0147, 0.3102, 0.7222], ["O", "1a", 0.0867, 0.7913, 0.7222], ["O", "1a", 0.2358, 0.2785, 0.099], ["O", "1a", 0.2644, 0.7705, 0.0996], ["O", "1a", 0.3254, 0.1157, 0.5934], ["O", "1a", 0.3349, 0.1011, 0.9215], ["O", "1a", 0.3681, 0.3761, 0.4198], ["O", "1a", 0.4535, 0.8793, 0.4226], ["O", "1a", 0.5232, 0.406, 0.7612], ["O", "1a", 0.6506, 0.8886, 0.7609], ["O", "1a", 0.6597, 0.6135, 0.5897], ["O", "1a", 0.6631, 0.5993, 0.2859], ["O", "1a", 0.7423, 0.2771, 0.1003], ["O", "1a", 0.7749, 0.7751, 0.1024], ["O", "1a", 0.9036, 0.3138, 0.4636], ["O", "1a", 0.9621, 0.8127, 0.4681], ["O", "1a", 0.9676, 0.5705, 0.9127]], "relaxed_in": "r²SCAN", "before_relaxation": {"source": "a guess, made by putting other elements into another crystal's structure, and relaxing or resizing it with learned potentials", "space_group": "P1", "cell": {"a": 5.48, "b": 5.566, "c": 13.199, "alpha": 90.24, "beta": 101.77, "gamma": 90.21}, "sites": [["Bi", "1a", 0, 0, 0], ["Bi", "1a", 0.0257, 0.5078, 0.1958], ["Bi", "1a", 0.2546, 0.5164, 0.6077], ["Bi", "1a", 0.4326, 0.4729, 0.9986], ["Bi", "1a", 0.5853, 0.9892, 0.1995], ["Bi", "1a", 0.7429, 0.0143, 0.6096], ["Sc", "1a", 0.3282, 0.077, 0.7716], ["Nb", "1a", 0.1611, 0.0632, 0.4257], ["Nb", "1a", 0.6622, 0.5629, 0.4266], ["Nb", "1a", 0.8367, 0.5789, 0.7742], ["O", "1a", 0.0089, 0.0863, 0.2879], ["O", "1a", 0.0146, 0.3178, 0.721], ["O", "1a", 0.0824, 0.7977, 0.7204], ["O", "1a", 0.2304, 0.2804, 0.0986], ["O", "1a", 0.2667, 0.7723, 0.0985], ["O", "1a", 0.3237, 0.1203, 0.5926], ["O", "1a", 0.3266, 0.1041, 0.9202], ["O", "1a", 0.3742, 0.3727, 0.4179], ["O", "1a", 0.4412, 0.8745, 0.4188], ["O", "1a", 0.5245, 0.4088, 0.762], ["O", "1a", 0.6485, 0.8918, 0.762], ["O", "1a", 0.6586, 0.6198, 0.5893], ["O", "1a", 0.6743, 0.5982, 0.288], ["O", "1a", 0.736, 0.2793, 0.1034], ["O", "1a", 0.776, 0.7773, 0.1046], ["O", "1a", 0.9117, 0.3243, 0.4687], ["O", "1a", 0.9548, 0.8231, 0.4691], ["O", "1a", 0.9717, 0.5769, 0.9121]]}}, "values": {"formation_energy_eV_per_atom": -2.18, "energy_above_hull_meV_per_atom": 0, "cohesive_energy_eV_per_atom": 5.33, "band_gap_eV": 2.99, "gap_is_direct": false, "least_direct_gap_eV": 3.11, "density_g_per_cm3": 7.91, "volume_Å3_per_atom": 13.99, "magnetic_order": "none", "formation_energy_with_spin_orbit_eV_per_atom": -2.078, "band_gap_with_spin_orbit_eV": 2.92, "least_direct_gap_with_spin_orbit_eV": 3.0, "dimensions_of_bonding": 3, "is_polar": true, "nearest_neighbours_Å": {"Nb–O": 1.82, "Sc–O": 1.98, "Bi–O": 2.14}, "neighbours": {"Bi1, Bi2, Bi4 and Bi5": "6 O at 2.14 to 2.75 Å [more O from 3.27 Å]", "Bi3 and Bi6": "8 O at 2.25 to 2.81 Å [3 more O at 3.29 to 3.37 Å]", "Sc": "6 O at 1.98 to 2.35 Å [ScO₆ octahedron, uneven bonds, angles 76 to 106°]", "Nb1 and Nb2": "6 O at 1.84 to 2.24 Å [NbO₆ octahedron, uneven bonds, angles 78 to 102°]", "Nb3": "6 O (5 at 1.82 to 2.03 and 1 at 2.44 Å) [NbO₆ octahedron, uneven bonds, angles 75 to 103°]", "O1": "1 Nb at 1.84 Å and 2 Bi at 2.44 and 2.75 Å", "O2 and O3": "1 Nb at 1.95 to 2.03 Å, 1 Sc at 2.06 to 2.17 Å (Nb–O–Sc 141°) and 2 Bi at 2.47 to 2.50 Å", "O4, O14 and O15": "4 Bi (3 at 2.14 to 2.36 and 1 at 2.62 to 2.68 Å)", "O5": "4 Bi at 2.17 to 2.46 Å", "O6": "1 Nb at 2.24 Å, 2 Bi at 2.25 and 2.31 Å and 1 Sc at 2.35 Å", "O7": "1 Sc at 1.98 Å and 2 Bi at 2.27 and 2.35 Å", "O8 and O9": "2 Nb at 1.89 to 2.10 Å (155° apart) and 1 Bi at 2.72 to 2.77 Å", "O10 and O11": "1 Nb at 1.94 to 2.02 Å, 1 Sc at 2.06 to 2.14 Å and 1 Bi at 2.27 to 2.31 Å", "O12": "2 Nb at 2.19 and 2.44 Å and 2 Bi at 2.26 and 2.32 Å", "O13 and O18": "1 Nb at 1.82 to 1.85 Å and 2 Bi at 2.43 to 2.64 Å", "O16": "2 Nb at 1.91 and 2.14 Å (151° apart) and 2 Bi at 2.66 and 2.81 Å", "O17": "2 Nb at 1.92 and 2.13 Å (147° apart) and 2 Bi at 2.66 and 2.76 Å"}, "shortest_distances_of_other_pairs_Å": {"Bi–Sc": 3.24, "Bi–Nb": 3.24, "Bi–Bi": 3.52, "Sc–Nb": 3.85, "Nb–Nb": 3.88}, "lowest_mixture_of_other_formulas": [{"formula": "Bi4Nb2O11", "space_group": "P-1", "share_of_atoms": 0.911, "formation_energy_eV_per_atom": -2.01, "structure_is_by_analogy": true}, {"formula": "Sc2O3", "space_group": "Ia-3", "share_of_atoms": 0.089, "formation_energy_eV_per_atom": -3.857, "structure_is_from": "the Materials Project"}], "energy_above_that_mixture_meV_per_atom": -5}, "notes_on_the_results": {"notes": ["Through its 6 to 8 O, each Bi shares faces with 0 to 1 Sc and 0 to 2 Nb, edges with 2 to 6 Bi, 0 to 2 Sc and 0 to 4 Nb, and corners with 2 Bi, 0 to 1 Sc and 1 to 2 Nb. Through its 6 O, Sc shares a face with 1 Bi, edges with 2 Bi, and corners with 3 Bi and 5 Nb. Through its 6 O, Nb1 shares a face with 1 Bi, edges with 2 Bi, and corners with 3 Bi, 1 Sc and 4 Nb (Nb–O–Nb 147 to 155°). Through its 6 O, Nb2 shares a face with 1 Bi, edges with 2 Bi, and corners with 3 Bi and 5 Nb (Nb–O–Nb 147 to 155°). Through its 6 O, Nb3 shares a face with 1 Bi, edges with 2 Bi, and corners with 3 Bi, 4 Sc and 1 Nb (Nb–O–Nb 153°).", "The relaxed crystal is itself among the listed phases, one built by analogy with a form of Bi₆FeNb₃O₁₈.", "No moments survive from a start with parallel spins.", "The band gap is indirect, from a point near k = (−0.25, 0.03, 0.08) to the zone-boundary point k = (0, 0, 0.5). The least direct gap lies at a point near k = (−0.11, 0.01, 0.13). Here k is in the reciprocal axes of the conventional cell.", "Without spin–orbit coupling, a wide gap in r²SCAN of an oxide of Bi is typically within about 10% of the measured edge of absorption."]}, "run_times": {"relaxation_and_ground_state": ["The learned potential PET-MAD, first guess at the structure, which DFT may not use (28 atoms): 16 s on 4 vCPUs (AMD EPYC).", "r²SCAN single point, 2 runs (28 atoms): 30 s (30 k-points, spin-polarised) and 43 s (112 k-points) on 16 vCPUs (AMD EPYC).", "r²SCAN single point (28 atoms, 24 k-points): 37 s on 4 vCPUs (AMD EPYC).", "r²SCAN relaxation (28 atoms, 30 k-points, 8 steps): 43 s on 16 vCPUs (AMD EPYC).", "r²SCAN single point with band energies, 3 runs (28 atoms, 30 k-points): from 17 s (bands at 15 k-points) to 64 s (bands at 107 k-points) on 16 vCPUs (AMD EPYC), summing to 1.8 min.", "r²SCAN+SOC single point with band energies (28 atoms, 24 k-points, bands at 15 k-points): 57 s on 16 vCPUs (AMD EPYC).", "Together these used 78 vCPU-minutes."]}}